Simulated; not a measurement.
{"formula": "V4Mn3Ni", "space_group": "Pmmm", "property": "electric field gradients and quadrupole couplings", "method": {"name": "r²SCAN", "program": "our DFT code", "known_error": "In our tests on 74 crystals, none a known magnet or with a U, 83 quadrupole couplings lay typically 10% from the measured ones, but small ones can be far off, and in four salts with nearly degenerate d orbitals Fe's Mössbauer splittings were mostly 1.6 to 3 times too large."}, "notes": ["The gradients are for atoms at rest. Vzz is the tensor's principal value of largest size. A coupling is the size of eQVzz/h, for the isotope's tabulated quadrupole moment Q (Stone, IAEA, INDC(NDS)-0833, 2021). A site's number counts its element's sites in the structure's order.", "The gradient at Ni is less sure than the known error says. In our repeats of gradients over 0.3 × 10²¹ V/m² that passed our other checks, our DFT code's and VASP's sizes differed by over a quarter at 17 of 48 sites of Ni and 12 of 44 of Ir, against 4% of all others.", "The gradients are those of the magnetic state, whose order, uneven filling of the orbitals or slight distortion can give a site a gradient or an asymmetry that the structure's symmetry forbids. Where it makes a site's atoms differ, the largest is given. An NQR line leaves out the hyperfine field of that order, which would split it.", "The remaining notes are on the crystal's structure and ground state.", "r²SCAN can give a metal moments that are too large, or that the real one lacks, and can choose the wrong order.", "r²SCAN's large moments on V made several metals' volumes over 5% too large in our tests."], "caution": "Some of these results are doubtful; see the notes after them.", "structure": {"cell": {"a": 2.997, "b": 4.164, "c": 8.325}, "sites": [["V", "1a", 0, 0, 0], ["V", "1c", 0, 0, 0.5], ["V", "2r", 0, 0.5, 0.2545], ["Mn", "1f", 0.5, 0.5, 0], ["Mn", "2s", 0.5, 0, 0.2534], ["Ni", "1h", 0.5, 0.5, 0.5]], "relaxed_in": "r²SCAN", "starting_structure": "a calculated one from the Alexandria database"}, "values": {"sites": {"V1": {"Vzz_1e21_V_per_m2": 0.4, "asymmetry": 0.85, "Vzz_axis": "along c", "isotope": "51V", "quadrupole_coupling_size_MHz": 0.503, "highest_NQR_line_MHz": 0.099}, "V2": {"Vzz_1e21_V_per_m2": 1.25, "asymmetry": 0.49, "Vzz_axis": "along b", "isotope": "51V", "quadrupole_coupling_size_MHz": 1.58, "highest_NQR_line_MHz": 0.329}, "V3": {"Vzz_1e21_V_per_m2": 0.93, "asymmetry": 0.14, "Vzz_axis": "along c", "isotope": "51V", "quadrupole_coupling_size_MHz": 1.17, "highest_NQR_line_MHz": 0.251}, "Mn1": {"Vzz_1e21_V_per_m2": -0.59, "asymmetry": 0.56, "isotope": "55Mn", "quadrupole_coupling_size_MHz": 4.67, "highest_NQR_line_MHz": 1.33}, "Mn2": {"Vzz_1e21_V_per_m2": -0.38, "asymmetry": 0.88, "isotope": "55Mn", "quadrupole_coupling_size_MHz": 3.04, "highest_NQR_line_MHz": 0.818}, "Ni": {"Vzz_1e21_V_per_m2": -0.92, "asymmetry": 0.11, "isotope": "61Ni", "quadrupole_coupling_size_MHz": 3.6, "highest_NQR_line_MHz": 1.8}}}, "ground_state": {"method": "r²SCAN", "program": "our DFT code", "energy_above_hull_meV_per_atom": 56, "magnetic_order": "ferrimagnetic"}, "notes_on_the_results": {"notes": ["By Löwdin's projections, V1's d orbitals hold 3.94 electrons, and dxy + dx²−y² − (dxz + dyz)/2 − dz² is +0.02, with z along the axis of Vzz; V2's d orbitals hold 3.95 electrons, and dxy + dx²−y² − (dxz + dyz)/2 − dz² is +0.10, with z along the axis of Vzz; V3's d orbitals hold 3.94 electrons, and dxy + dx²−y² − (dxz + dyz)/2 − dz² is +0.06, with z along the axis of Vzz. These counts move charge from anions to cations, so they compare only between sites with like neighbours, and to about 0.03 electron. A positive imbalance makes Vzz more positive, but uneven p orbitals, which aren't counted, often outweigh it.", "At Mn1, Mn2 and Ni, a coarser mesh of k-points may change the gradient by up to a quarter, or by 0.04 × 10²¹ V/m² where it is small.", "Where the asymmetry is near 1, Vzz's sign and axis say little."]}, "run_times": {"this_property": ["Our DFT code, r²SCAN single point with electric field gradients, 2 runs (8 atoms, spin-polarised): 76 s (1,836 k-points) and 3.1 min (3,724 k-points) on 16 vCPUs.", "Our DFT code, r²SCAN single point (8 atoms, 800 k-points, spin-polarised): 49 s on 16 vCPUs (Intel Xeon).", "Together these used 84 vCPU-minutes."]}}